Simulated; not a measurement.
{"formula": "Ta2MnFe3", "space_group": "P6_3/mmc", "property": "electric field gradients and quadrupole couplings", "method": {"name": "r²SCAN", "program": "dft", "known_error": "In our tests on 74 crystals, none a known magnet or with a U, 83 quadrupole couplings lay typically 10% from the measured ones, but small ones can be far off, and in four salts with nearly degenerate d orbitals Fe's Mössbauer splittings were mostly 1.6 to 3 times too large."}, "notes": ["The gradients are for atoms at rest. Vzz is the tensor's principal value of largest size. A coupling is the size of eQVzz/h, for the isotope's tabulated quadrupole moment Q (Stone, IAEA, INDC(NDS)-0833, 2021).", "Spin–orbit coupling is left out, which can move the gradients at and beside Ta. In our tests it moved some heavy elements' by next to nothing, and Bi's in Bi₂Se₃ by over half.", "The remaining notes are on the crystal's structure and ground state.", "r²SCAN puts the magnetic metals Cr, Fe and Co too low in energy beside many of their compounds, so one that has been made can seem unstable, most of all where that element is among its competing phases.", "r²SCAN can give a metal moments that are too large, or that the real one lacks, and can choose the wrong order."], "caution": "Some of these results are doubtful; see the notes after them.", "structure": {"cell": {"a": 4.84, "c": 7.99}, "sites": [["Ta", "4f", "1/3", "2/3", 0.0609], ["Mn", "2a", 0, 0, 0], ["Fe", "6h", 0.83, 0.66, 0.25]], "relaxed_in": "r²SCAN", "starting_structure": "a calculated one from the Alexandria database"}, "values": {"sites": {"Ta": {"Vzz_1e21_V_per_m2": 3.59, "asymmetry": 0.0, "isotope": "181Ta", "quadrupole_coupling_size_MHz": 275, "highest_NQR_line_MHz": 58.9}, "Mn": {"Vzz_1e21_V_per_m2": -1.31, "asymmetry": 0.0, "Vzz_axis": "along c", "isotope": "55Mn", "quadrupole_coupling_size_MHz": 10.5, "highest_NQR_line_MHz": 3.14}, "Fe": {"Vzz_1e21_V_per_m2": -4.52, "asymmetry": 0.38}}}, "ground_state": {"method": "r²SCAN", "program": "dft", "energy_above_hull_meV_per_atom": 26, "magnetic_order": "ferrimagnetic"}, "notes_on_the_results": {"notes": ["By Löwdin's projections, Mn's d orbitals hold 5.79 electrons, and dxy + dx²−y² − (dxz + dyz)/2 − dz² is −0.04, with z along the axis of Vzz. These counts move charge from anions to cations, so they compare only between sites with like neighbours, and to about 0.03 electron. A positive imbalance makes Vzz more positive, but uneven p orbitals, which aren't counted, often outweigh it.", "At Ta and Fe, a coarser mesh of k-points may change the gradient by up to a quarter, or by 0.04 × 10²¹ V/m² where it is small.", "The gradients are those of the magnetic state, whose order, uneven filling of the orbitals or slight distortion can give a site a gradient or an asymmetry that the structure's symmetry forbids. Where it makes a site's atoms differ, the largest is given. Vzz runs from −1.99 to +3.59 at Ta and from −4.52 to −1.77 at Fe. An NQR line leaves out the hyperfine field of that order, which would split it.", "The remaining notes are on the crystal's structure and ground state.", "A non-collinear magnetic order, of which none was calculated, is likely to be lower.", "In its magnetic order, a distortion shifts atoms by up to 0.04 Å, which is averaged out in the structure that is given."]}, "run_times": {"this_property": ["r²SCAN single point with electric field gradients, 2 runs (12 atoms, spin-polarised): 30 s (700 k-points) and 1.8 min (1,352 k-points) on 16 vCPUs (Intel Xeon).", "r²SCAN single point (12 atoms, 700 k-points, spin-polarised): 83 s on 16 vCPUs (Intel Xeon).", "Together these used 59 vCPU-minutes."]}}